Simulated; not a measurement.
{"formula": "Y4C2O", "space_group": "Imma", "property": "orbital make-up of the electronic states", "method": {"name": "r²SCAN, with Löwdin's projections of the states", "program": "our DFT code", "known_error": "In our tests on 61 crystals, our DFT code and VASP agreed within 0.05 eV on a centre and 1 point on a share nine times in ten, but another choice of orbitals often changes a share by 10 to 60% of itself, and typically moves a centre by 0.1 eV, or by 0.3 for an early metal's d and 0.7 for a metal's p."}, "notes": ["Our DFT code projects the states on free atoms' orbitals, made orthogonal by Löwdin's method, and our own script averages over energy, so counts and shares are approximate.", "A shell's centre is the mean energy of the middle 80% of its filled states, over all its element's atoms, and its marks are the means around their 10% and 90% points. Its count includes its share of the bonds, so a formally empty shell has one too.", "What a shell has below the lowest energy that is counted, as in the 2s bands of N, O and F, is left out, so its count can be short.", "Energies are from the Fermi level, and states are counted down to −12 eV. A shell may have gaps between its marks, so its centre is a mean and needn't be a level. Weight in a distant band can pull a mark far out, and the centre too.", "Densities of states are of both spins, and are converged to about 5%, except beside narrow peaks and in dips. Those at the Fermi level are averaged over about 0.1 eV, so beside a steep edge they take in its tail.", "The rest of the states lies in shells that aren't named, such as most elements' outer s, or in no orbital, as between the atoms. Most metals' empty p shells aren't projected on, so their neighbours' counts and shares take in part of that weight.", "The d shell of Y is wide enough to take in part of the neighbours' states, so its weight in the filled states and at the Fermi level can be too high."], "structure": {"cell": {"a": 7.108, "b": 7.21, "c": 10.003}, "sites": [["Y", "8h", 0, 0.0176, 0.2497], ["Y", "8i", 0.2429, 0.25, 0.0053], ["C", "4a", 0, 0, 0], ["C", "4c", 0.25, 0.25, 0.25], ["O", "4b", 0, 0, 0.5]], "relaxed_in": "r²SCAN", "starting_structure": "a calculated one from the Alexandria database"}, "values": {"filled_shells": {"Y 4d": {"electrons_per_atom": 1.8, "centre_eV": -2.39, "lower_mark_eV": -7.6, "upper_mark_eV": -0.5}, "C 2p": {"electrons_per_atom": 3.4, "centre_eV": -1.72, "lower_mark_eV": -2.7, "upper_mark_eV": -0.9}, "O 2p": {"electrons_per_atom": 5.0, "centre_eV": -4.84, "lower_mark_eV": -5.1, "upper_mark_eV": -3.9}}, "states_at_the_fermi_level_per_eV_per_atom": 0.24, "mean_states_per_eV_per_atom_in_ranges_from_the_fermi_level": {"−1.5 to 0 eV": 0.57, "−0.3 to 0 eV": 0.25, "0 to 0.3 eV": 0.24, "0 to 1.5 eV": 0.35}, "shares_at_the_fermi_level_percent": {"Y 4d": 77, "C 2p": 8, "O 2p": 1, "the rest": 13}, "states_at_the_fermi_level_per_eV_per_atom_of_its_element": {"Y 4d": 0.33, "C 2p": 0.071, "O 2p": 0.022}}, "ground_state": {"method": "r²SCAN", "program": "our DFT code", "energy_above_hull_meV_per_atom": null, "magnetic_order": "ferrimagnetic", "kind_of_order_is_decided_in_this_method": false}, "notes_on_the_results": {"notes": ["Within 1.5 eV of the Fermi level the density of states, per eV and atom and averaged over about 0.1 eV, is highest (1.16) at −1.45 eV. It stays above half of that from −1.98 to −0.98 eV, which reaches beyond those 1.5 eV. Within 1.5 eV of the Fermi level it is lowest (0.17) at −0.80 eV.", "The remaining notes are on the crystal's structure and ground state.", "The magnetic order is undecided, since the lowest states are too close to rank with confidence. The spin density's absolute value adds up to 0.44 μB per formula unit, and the moments within atomic spheres, without their signs, to 0.03. Before it's relaxed, this state lies 1.6 meV per atom below the one without spin, and 1.5 on a finer k-mesh. DFT often gives a metal weak moments that the real one lacks, so this one's may not be real.", "The lowest antiferromagnetic state lies 0.4 meV per atom above this one, with the full k-points and before either is relaxed.", "The energy above the hull has no value, since the competing phases weren't searched for spins that no one atom holds, which could lower them too. The crystal's state without spin lies at least 40 meV per atom above the hull, by our list of measured and predicted phases in the same method, and perhaps much more."]}, "run_times": {"this_property": ["Our DFT code, r²SCAN single point with density of states (14 atoms, 6×6×6 k-mesh, 12×12×12 k-mesh for the density of states, spin-polarised): 5.2 min on 4 vCPUs (Intel Xeon)."]}}